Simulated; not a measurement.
{"formula": "BaBeH4", "space_group": "P4_2/nmc", "property": "spin–orbit splittings at the band edges", "method": {"name": "r²SCAN with spin–orbit coupling", "program": "dft", "known_error": "In our tests on 11 semiconductors with no atom heavier than tellurium, r²SCAN's split-off energies were typically 5% under the measured ones (in Carrier and Wei, arXiv:cond-mat/0403409), while its gaps are usually too narrow, and its spin splittings have had only one test against measurement (Sakano et al., arXiv:1205.3005)."}, "notes": ["The bands, and so the gap, were made self-consistent with spin–orbit coupling, with no atom moved.", "The crystal has an inversion, which with time reversal keeps every level twofold, so no band's spins are split.", "Coordinates of k are in the reciprocal axes of the conventional cell.", "The remaining notes are on the crystal's structure and ground state.", "The gap in r²SCAN is typically 20 to 30% too narrow, by our tests."], "caution": "The crystal's structure or ground state is in some doubt; see the notes after the results.", "values": {"r²SCAN_gap_without_the_coupling_eV": 3.49, "r²SCAN_gap_with_the_coupling_eV": 3.48, "valence_top_at": "Γ", "conduction_bottom_at": "near k = (0.32, 0.32, 0)", "valence_spin_splitting_meV": 0, "valence_spin_splitting_coefficient_α_eV_Å": 0, "conduction_spin_splitting_meV": 0, "conduction_spin_splitting_coefficient_α_eV_Å": 0}, "structure": {"origin_choice": 2, "cell": {"a": 4.811, "c": 6.664}, "sites": [["Ba", "2a", 0.75, 0.25, 0.75], ["Be", "2b", 0.75, 0.25, 0.25], ["H", "8g", 0.25, 0.5078, 0.625]], "relaxed_in": "r²SCAN", "starting_structure": "a calculated one, made by putting other elements into a structure from the Materials Project or the Crystallography Open Database and relaxing it with the learned potential PET-OMat"}, "ground_state": {"method": "r²SCAN", "program": "dft", "energy_above_hull_meV_per_atom": 6, "magnetic_order": "none"}, "notes_on_the_results": {"notes": ["Without the coupling, neither edge is a threefold level that lies clear of the other bands, so no split-off energy is given.", "The remaining notes are on the crystal's structure and ground state.", "The crystal lies 6 meV per atom above another structure of this formula, one built by analogy with a form of BaBeF₄, in space group Pnma."]}, "run_times": {"this_property": ["r²SCAN+SOC single point with band energies (12 atoms, 64 k-points, with a search for the band edges over many further k-points): 6 s on 16 vCPUs (AMD EPYC)."]}}